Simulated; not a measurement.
{"material": "HfCo₂ on CdS(000-1)", "family": "metallic compounds on III–V and II–VI semiconductors", "design": {"semiconductor": "CdS", "face": "(000-1)", "contact": "HfCo2"}, "method": "Our DFT code. The contact is strained by up to 7% to fit the semiconductor's face, in up to eight orientations. For each, the learned potential PET-MAD searches where the two crystals end and how their outer atoms lie. Cells are ranked by its interface energy plus its energy for straining 1 nm of the contact. The lowest four, of those within 0.4 J/m² of the lowest, are relaxed in r²SCAN with PAW at 480 eV. Each alternates semiconductor and contact, with no vacuum and two interfaces, which are searched separately. Unless the face is polar, its barrier is the mean of the two. The electrostatic potential in the semiconductor's middle places the bulk's HSE06 band edges against r²SCAN's Fermi level, and the result is the mean over the cells. A cell's k-mesh is shifted to leave out the zone's centre and its other high-symmetry points, so that r²SCAN's narrow gap holds the Fermi level back less. VASP supplied the edges' small steps from the k-mesh to the true extrema, and the valence edge's rise by spin–orbit coupling.", "check_against_measurements": {"summary": "This method failed its comparison with measurements on such contacts. Against 47 published barriers of cleanly laid contacts on III–V crystals, nearly all pure metals and two on an antimony-covered face, it was 0.30 eV off (root mean square), and 0.19 eV too low on average. The difference between two contacts on one crystal was 0.22 eV off, which is worse than the 0.17 eV of predicting none, though the difference between two semiconductors under one metal did beat that. These compounds, the ordered alloys and interface energies are unchecked. So these values are this method's, and aren't known to be a real contact's.", "properties": {}}, "no_result": "1 of its 1 cells gave no result, as their electrons didn't reach self-consistency, their distances or energies were impossible, or their runs were lost.", "run_times": ["structure search with the learned potential PET-MAD, 2 runs (120 to 141 atoms): 883 to 1,177 s each on 16 vCPUs (AMD EPYC).", "r²SCAN relaxation in our DFT code (120 atoms): 569 s on 16 vCPUs (AMD EPYC).", "a step, with no result as it stopped with an error, 2 runs: 5 s each on 16 vCPUs (AMD EPYC)."]}